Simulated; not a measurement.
{"film": "amorphous In₂O₃", "defect": "one added H", "series": "Added H atoms in amorphous In₂O₃, from site to site", "method": "Plane-wave PAW DFT in our DFT code, at the one k-point (¼, ¼, ¼) and at the film's own fixed lattice. r²SCAN found the structures, with the middle of a smooth cutoff at 330 eV in the searches and then at 540 eV. HSE06, DD-PBE0 and HISS are single points at those structures, at 510 eV. DD-PBE0 has 1/ε∞ = 0.243 of exact exchange, by the film's calculated ε∞, and HISS is a double range-separated hybrid. An even number of electrons was relaxed without spin, and then tested for a lower magnetic state in r²SCAN, but in the hybrids only at saddles with a narrow gap. \"HSE06, relaxed\" is no single point, but has each structure converged again in HSE06. At each charge DFT relaxed starting structures about the site, and for a full shell that stayed there a learned potential proposed more. The lowest form at the site was taken, which needn't be the lowest in the cell. Where hops were searched, it then settled, step by step, into any lower minimum that it reaches with its electrons kept, either over less than 0.2 eV or, if that minimum is no hop away, by a way no higher than its lowest hop. Values are for the settled form unless they say otherwise. H was searched throughout one sphere, of radius 3.5 Å about an O, so its forms lie at different places. At +1 it's a hydroxyl. At −1 it was searched as H⁻ on metal, and separately as a hydroxyl beside two electrons that metals trap within 4.2 Å of the H, and a level takes the lower of those in each method unless it says otherwise. That second search mostly began by drawing two metals together as the O between them made way. It had no learned potential, hops or settling, so how fast its form arises is unknown, and charge 0 wasn't started from it. A hop moves an O or H by over 1.5 Å to another site, or changes what an H is bonded to. It keeps any trapped electrons at every minimum and saddle on its way, and in r²SCAN has a barrier back of at least 0.15 eV. Its barrier is r²SCAN's highest saddle over the start, with no zero-point energy or correction for images. Where it has several, those within 0.1 eV of that one were tested too, and some lower ones, as where its prefactor is large. Its rate adds the waiting time over any of them that lengthens the wait by a quarter or more in some method. An untested one may still be the slowest. A rate is along that one way, and counts no time in any minimum but the start. A hop's end may fall further. A single hop may be undone, so these aren't the activation energies of diffusion. Climbing-image nudged elastic bands (NEBs) ran towards the likeliest neighbouring minima. A saddle was sought at each hump, and any that converged was relaxed down both sides, until saddles, or NEBs with no hump, joined the two ends, or a few rounds had run. The lowest hops found are given, with each sort of end in turn. Rates are from harmonic transition-state theory with quantum modes and no thermal expansion, times Skodje and Truhlar's tunnelling factor for a parabolic barrier. A prefactor is one saddle's rate divided by exp(−barrier/kT), so it includes the zero-point energy, which the barrier leaves out. Every method's rate has r²SCAN's prefactor, in which any other mode within 15 cm⁻¹ of zero counts as 15. The modes are the whole cell's, at the lower cutoff. Structures and charges are r²SCAN's. In, Ga and Zn count as bonded to O within 2.65, 2.35 and 2.5 Å, and to H within 2.45, 2.2 and 2.25. A bond to O is broken or made if it passes that by 0.15 Å on both sides. Coordinates are in Å from the O, the vacant site, the H or the middle of two H.", "film's_making": "The film is modelled by 7 cubic, periodic and stoichiometric cells of 180 atoms, with no surface and no hydrogen of their own. A learned potential cooled each from a melt, at 30 K/ps from 1,900 to 700 K, at no pressure. Most compositions were cooled more slowly, but those like this one then tend to crystallise. 5 more of this film's cells were dropped for beginning to crystallise. r²SCAN relaxed the cells to zero pressure, though a cube keeps a shear stress of about 1 GPa, and aged them: it put a vacancy (neutral, and +2) or a proton at each O, or a hydride beside each metal atom, relaxed, undid that and relaxed again, and kept any form that was over 0.04 eV lower with no O–O or metal–metal bond. A wider search can still find lower ones. A sputtered or ALD film isn't made so, and its structure may differ.", "known_errors": "At 34 sites r²SCAN's search was repeated with twice the effort and another seed. Of their 50 lowest barriers, 37 stayed within 0.05 eV. The rest moved by a median of 24%, and three several-fold, mostly as the defect began in another form. At the full cutoff and with opposite finite differences, 12 hops' r²SCAN prefactors moved by 0.08 of a decade (root mean square; 20%), but the harmonic approximation itself wasn't tested. Converged again in cells eight times as large, in r²SCAN at the lower cutoff, 61 barriers moved by 0.10 eV (root mean square; 12% of their mean), and most where the defect rearranges the film widely. Nine more had saddles whose filled level lay over r²SCAN's conduction edge or within 0.3 eV of it, and at least four of those ionised. Even with their electrons kept at the defect, the nine fell by 25% on average (17% in HSE06 at those structures), and two by over 75%. At the same structures, 31 r²SCAN barriers differed in VASP by 0.05 eV (root mean square; 6%). Against the RPA at the same structures, 36 barriers of defects with H were on average 12% lower in r²SCAN, and 7 to 8% in HSE06 and DD-PBE0, while HISS's scattered by 12%. For 24 of bare vacancies, the root mean square difference was 5% in HSE06 and DD-PBE0, 10% in r²SCAN and 14% in HISS. ", "lab_check": "We found no measurement of single hops in a film, or of H⁻'s, so only H⁺'s long-range diffusion was tested. For H⁺ in crystalline In₂O₃, HSE06's diffusivity at 450 °C was 6 times the measured one, within our bar of 30 times, but its activation energy was 44% (0.21 eV) too high, which misses our bar of 25%. In amorphous InGaZnO₄, HSE06's diffusivity (a geometric mean of eight cells) was off from four measured ones by a factor of 12 (from the logarithms' root mean square), within the bar of 30, being about 12 times too low at 100 °C and 19 times too high at 400. Its activation energy was 54% (0.44 eV) over the slope through those four, which misses the bar of 25%, and the other methods' were 46 to 68% over. The search was widened after the first comparison, in which HSE06 had a factor of 14 and 61%. The four are from one study, by way of a later paper's figure, of films rich in H whose ratio we took to be 1:1:1, and don't lie on one line: deuterium's slope up to 200 °C is 0.89 eV, and H's from 300 °C is 1.29. In crystalline ZnO, where we set no bar as measured slopes disagree, HSE06's diffusivity at 300 °C was about 85 times two measured ones, which traps may lower. Models of films' anneals and transistors' drift that were built on like calculations have missed their tests against measurements.", "cell": {"atoms": "In72 O108", "side_Å": 13.46, "film's_density_g/cm³": 6.77}, "site": "cell 1, site 163, an O that was chosen at random, apart from its cell's others", "charges": [{"charge": "+1", "start": {"hydrogen_is": "a hydroxyl", "hydrogen": [{"nearest_O_Å": 0.984, "next_O_Å": 2.04, "between_those_O_Å": 2.99, "nearest_O's_metals": "In at 2.18 Å (6 O), In at 2.23 Å (5 O), In at 2.36 Å (6 O)", "Bader_charge_e": 0.6}]}, "search": "16 relaxations at neighbouring places, 31 NEBs and 37 saddles", "hops": [{"hop": "the proton moves to another O", "saddles_on_the_way": 3, "at_the_highest": "a rearrangement on the way", "H_moves_Å": [1.6], "film's_change": {"furthest_move": "In by 1.53 Å", "move_over_0.5_Å": "2 In and 1 O", "bonds_broken": "6 In–O", "bonds_made": "7 In–O"}, "saddle": {"its_unstable_mode_moves_most": "In", "hydrogen": [{"nearest_O_Å": 0.98, "next_O_Å": 2.35, "between_those_O_Å": 3.1, "nearest_O's_metals": "In at 2.19 Å (4 O), In at 2.25 Å (5 O), In at 2.36 Å (6 O)", "Bader_charge_e": 0.61}], "atoms_within_3.5_Å_of_the_moving_H_xyz": "H 0.00 0.00 0.00; O 0.46 0.65 0.56; O -1.12 0.18 -2.05; O 0.25 -2.34 -0.77; In 0.84 2.14 -0.99; In 1.66 -0.53 2.06; In -0.85 1.73 2.20; O 1.36 0.96 -2.52; O 0.33 -2.19 2.06; O -1.68 2.68 0.53; In -1.16 -3.00 0.71; In -0.37 -1.74 -2.79; O 0.18 0.25 3.39", "imaginary_wavenumber_cm⁻¹": 59}, "end": {"hydrogen_is": "a hydroxyl", "hydrogen": [{"nearest_O_Å": 0.977, "next_O_Å": 2.16, "between_those_O_Å": 3.13, "nearest_O's_metals": "In at 2.19 Å (6 O), In at 2.27 Å (6 O), In at 2.39 Å (6 O)", "Bader_charge_e": 0.61}]}, "end_over_the_start_eV": {"r²SCAN": -0.45, "HSE06": -0.5, "DD-PBE0": -0.5, "HISS": -0.59}, "barrier_eV": {"r²SCAN": 0.39, "HSE06": 0.37, "DD-PBE0": 0.37, "HISS": 0.37}, "barrier's_range_across_methods": {"eV": 0.03, "percent_of_their_mean": 8}, "zero-point_change_eV": 0.01, "rates": {"100 °C": {"prefactor_THz": 12.0, "log10_of_the_rate_per_second": {"r²SCAN": 7.7, "HSE06": 8.1, "DD-PBE0": 8.1, "HISS": 8.0}, "range_in_decades": 0.4, "H's_rate_over_D's": 1.0}, "250 °C": {"prefactor_THz": 13.0, "log10_of_the_rate_per_second": {"r²SCAN": 9.3, "HSE06": 9.6, "DD-PBE0": 9.6, "HISS": 9.5}, "range_in_decades": 0.3, "H's_rate_over_D's": 1.0}, "400 °C": {"prefactor_THz": 14.0, "log10_of_the_rate_per_second": {"r²SCAN": 10.2, "HSE06": 10.4, "DD-PBE0": 10.4, "HISS": 10.3}, "range_in_decades": 0.2, "H's_rate_over_D's": 1.0}}}, {"hop": "the proton moves to another O", "saddles_on_the_way": 1, "H_moves_Å": [1.1], "film's_change": {"furthest_move": "O by 0.68 Å", "move_over_0.5_Å": "3 O and 1 In", "bonds_broken": "2 In–O", "bonds_made": "1 In–O"}, "saddle": {"its_unstable_mode_moves_most": "H", "hydrogen": [{"nearest_O_Å": 1.183, "next_O_Å": 1.27, "between_those_O_Å": 2.39, "nearest_O's_metals": "In at 2.11 Å (6 O), In at 2.17 Å (6 O), In at 2.19 Å (6 O)", "Bader_charge_e": 0.61}], "atoms_within_3.5_Å_of_the_moving_H_xyz": "H 0.00 0.00 0.00; O 0.31 1.11 -0.24; O 0.09 -1.10 0.62; In 1.92 0.37 1.01; O 0.39 0.80 2.49; In -1.14 -2.44 -0.44; In -0.73 2.31 1.27; In -0.90 -0.92 2.55; O 0.26 -1.99 -2.05; O -2.21 0.84 1.80; In 0.13 2.42 -1.89; O 2.99 -0.94 -0.10; In 2.00 -2.56 -1.12; In -3.40 -0.41 0.56", "imaginary_wavenumber_cm⁻¹": 908}, "end": {"hydrogen_is": "a hydroxyl", "hydrogen": [{"nearest_O_Å": 1.002, "next_O_Å": 1.65, "between_those_O_Å": 2.58, "nearest_O's_metals": "In at 2.12 Å (6 O), In at 2.21 Å (6 O), In at 2.52 Å (6 O)", "Bader_charge_e": 0.61}]}, "end_over_the_start_eV": {"r²SCAN": 0.3, "HSE06": 0.16, "DD-PBE0": 0.17, "HISS": -0.01}, "barrier_eV": {"r²SCAN": 0.49, "HSE06": 0.4, "DD-PBE0": 0.4, "HISS": 0.31}, "barrier's_range_across_methods": {"eV": 0.18, "percent_of_their_mean": 45}, "zero-point_change_eV": -0.09, "rates": {"100 °C": {"prefactor_THz": 140.0, "log10_of_the_rate_per_second": {"r²SCAN": 7.5, "HSE06": 8.8, "DD-PBE0": 8.7, "HISS": 10.0}, "range_in_decades": 2.4, "H's_rate_over_D's": 4.1}, "250 °C": {"prefactor_THz": 51.0, "log10_of_the_rate_per_second": {"r²SCAN": 9.0, "HSE06": 9.9, "DD-PBE0": 9.8, "HISS": 10.7}, "range_in_decades": 1.7, "H's_rate_over_D's": 2.8}, "400 °C": {"prefactor_THz": 30.0, "log10_of_the_rate_per_second": {"r²SCAN": 9.8, "HSE06": 10.5, "DD-PBE0": 10.4, "HISS": 11.2}, "range_in_decades": 1.3, "H's_rate_over_D's": 2.3}}}, {"hop": "the proton moves to another O", "saddles_on_the_way": 2, "at_the_highest": "H turns on its O", "H_moves_Å": [3.06], "film's_change": {"furthest_move": "O by 0.63 Å", "move_over_0.5_Å": "2 O and 1 In", "bonds_broken": "2 In–O", "bonds_made": "1 In–O"}, "saddle": {"its_unstable_mode_moves_most": "H", "hydrogen": [{"nearest_O_Å": 0.973, "next_O_Å": 2.57, "between_those_O_Å": 3.08, "nearest_O's_metals": "In at 2.19 Å (6 O), In at 2.22 Å (5 O), In at 2.53 Å (6 O)", "Bader_charge_e": 0.58}], "atoms_within_3.5_Å_of_the_moving_H_xyz": "H 0.00 0.00 0.00; O -0.81 0.11 0.52; In -1.51 1.48 -1.04; In 0.15 -1.13 2.09; O 1.41 -2.01 0.76; O -0.38 0.53 -2.49; O 1.96 1.31 1.12; O -0.49 3.16 -0.08; In 3.04 1.10 -0.67; O 2.50 -0.24 -2.17; O -1.32 -2.90 -1.05; In -2.33 1.25 2.19", "imaginary_wavenumber_cm⁻¹": 373}, "end": {"hydrogen_is": "a hydroxyl", "hydrogen": [{"nearest_O_Å": 0.994, "next_O_Å": 1.84, "between_those_O_Å": 2.81, "nearest_O's_metals": "In at 2.18 Å (5 O), In at 2.20 Å (5 O), In at 2.42 Å (5 O)", "Bader_charge_e": 0.6}]}, "end_over_the_start_eV": {"r²SCAN": 0.27, "HSE06": 0.19, "DD-PBE0": 0.19, "HISS": 0.05}, "barrier_eV": {"r²SCAN": 0.5, "HSE06": 0.44, "DD-PBE0": 0.45, "HISS": 0.34}, "barrier's_range_across_methods": {"eV": 0.17, "percent_of_their_mean": 38}, "zero-point_change_eV": -0.02, "other_saddles_that_slow_it": [{"over_r²SCAN's_highest_eV": {"r²SCAN": -0.07, "HSE06": -0.04, "DD-PBE0": -0.04, "HISS": 0.04}, "imaginary_wavenumber_cm⁻¹": 972, "zero-point_change_eV": -0.11, "prefactor_THz": {"100 °C": 210.0, "250 °C": 73.0, "400 °C": 42.0}}], "rates": {"100 °C": {"prefactor_THz": 30.0, "log10_of_the_rate_per_second": {"r²SCAN": 6.7, "HSE06": 7.5, "DD-PBE0": 7.4, "HISS": 8.8}, "range_in_decades": 2.1, "H's_rate_over_D's": 1.4}, "250 °C": {"prefactor_THz": 31.0, "log10_of_the_rate_per_second": {"r²SCAN": 8.6, "HSE06": 9.2, "DD-PBE0": 9.1, "HISS": 9.9}, "range_in_decades": 1.3, "H's_rate_over_D's": 1.5}, "400 °C": {"prefactor_THz": 33.0, "log10_of_the_rate_per_second": {"r²SCAN": 9.7, "HSE06": 10.0, "DD-PBE0": 10.0, "HISS": 10.6}, "range_in_decades": 0.9, "H's_rate_over_D's": 1.5}}, "notes": ["Its rates, and H's over D's (in r²SCAN), count the other saddle given too, while the barrier and the prefactor beside them are those of r²SCAN's highest alone. A height over it is from single points at both saddles, as the search left them, with spin tested only at a narrow gap."]}], "notes": ["At the start, relaxing in HSE06 led to another structure, with a move of 0.6 Å, so that has no value."]}, {"charge": "−1", "start": {"hydrogen_is": "H on metal", "hydrogen": [{"nearest_O_Å": 2.533, "its_metals": "In at 1.93 Å (5 O), In at 2.03 Å (6 O)", "Bader_charge_e": -0.46}]}, "search": "22 relaxations at neighbouring places, 16 NEBs and 21 saddles", "ionising": "It can give electrons to the conduction band, as it becomes a hydroxyl. In r²SCAN the lowest such way found has its top 0.62 eV over the start. That is only an upper bound, and has no rate, since the band lies well over its true edge at this k-point.", "hops": [{"hop": "H moves among the metals", "saddles_on_the_way": 1, "H_moves_Å": [2.73], "film's_change": {"furthest_move": "O by 0.84 Å", "move_over_0.5_Å": "2 O", "bonds_broken": "1 In–O", "bonds_made": "2 In–O"}, "saddle": {"its_unstable_mode_moves_most": "H", "hydrogen": [{"nearest_O_Å": 2.499, "its_metals": "In at 1.90 Å (5 O), In at 2.34 Å (6 O)", "Bader_charge_e": -0.45}], "atoms_within_3.5_Å_of_the_moving_H_xyz": "H 0.00 0.00 0.00; In -1.52 0.39 -1.07; In 0.08 -2.06 1.11; O 1.58 -1.89 -0.43; O -1.87 -1.60 0.42; O -0.36 2.08 -1.58; O 1.68 1.59 1.36; In 0.96 -1.23 -2.40; O -1.17 -1.29 -2.29; O -2.75 1.19 0.37; In 1.39 2.74 -0.34; In -2.35 -0.16 2.05; O 1.58 -1.46 2.54; O 2.34 1.72 -1.86", "imaginary_wavenumber_cm⁻¹": 164}, "end": {"hydrogen_is": "H on metal", "hydrogen": [{"nearest_O_Å": 2.341, "its_metals": "In at 1.75 Å (5 O), In at 2.24 Å (5 O)", "Bader_charge_e": -0.38}]}, "end_over_the_start_eV": {"r²SCAN": -0.25, "HSE06": -0.34, "DD-PBE0": -0.34, "HISS": -0.44, "HSE06, relaxed": -0.35}, "barrier_eV": {"r²SCAN": 0.42, "HSE06": 0.37, "DD-PBE0": 0.38, "HISS": 0.33, "HSE06, relaxed": 0.37}, "barrier's_range_across_methods": {"eV": 0.1, "percent_of_their_mean": 26}, "zero-point_change_eV": -0.03, "rates": {"100 °C": {"prefactor_THz": 35.0, "log10_of_the_rate_per_second": {"r²SCAN": 7.8, "HSE06": 8.5, "DD-PBE0": 8.5, "HISS": 9.1, "HSE06, relaxed": 8.5}, "range_in_decades": 1.3, "H's_rate_over_D's": 1.4}, "250 °C": {"prefactor_THz": 32.0, "log10_of_the_rate_per_second": {"r²SCAN": 9.4, "HSE06": 9.9, "DD-PBE0": 9.9, "HISS": 10.4, "HSE06, relaxed": 9.9}, "range_in_decades": 0.9, "H's_rate_over_D's": 1.2}, "400 °C": {"prefactor_THz": 31.0, "log10_of_the_rate_per_second": {"r²SCAN": 10.3, "HSE06": 10.7, "DD-PBE0": 10.7, "HISS": 11.0, "HSE06, relaxed": 10.7}, "range_in_decades": 0.7, "H's_rate_over_D's": 1.2}}}, {"hop": "H moves among the metals", "saddles_on_the_way": 2, "H_moves_Å": [3.49], "film's_change": {"furthest_move": "In by 0.68 Å", "move_over_0.5_Å": "1 In", "bonds_broken": "1 In–O", "bonds_made": "1 In–O"}, "saddle": {"its_unstable_mode_moves_most": "H", "hydrogen": [{"nearest_O_Å": 2.119, "its_metals": "In at 1.82 Å (5 O), In at 1.91 Å (5 O)", "Bader_charge_e": -0.41}], "atoms_within_3.5_Å_of_the_moving_H_xyz": "H 0.00 0.00 0.00; In 1.23 -1.20 0.60; In -1.25 -0.32 -1.40; O -0.72 1.82 -0.82; O -0.42 -2.21 -0.65; O 2.26 0.74 0.42; O -2.50 0.49 1.05; O 0.13 -1.27 2.46; In -1.23 2.21 1.15; In 1.34 2.32 -0.85; O 2.50 -1.71 -1.08; In -1.94 -0.70 2.66", "imaginary_wavenumber_cm⁻¹": 97}, "end": {"hydrogen_is": "H on metal", "hydrogen": [{"nearest_O_Å": 2.36, "its_metals": "In at 1.96 Å (5 O), In at 1.97 Å (5 O)", "Bader_charge_e": -0.46}]}, "end_over_the_start_eV": {"r²SCAN": 0.43, "HSE06": 0.5, "DD-PBE0": 0.5, "HISS": 0.61, "HSE06, relaxed": 0.49}, "barrier_eV": {"r²SCAN": 0.63, "HSE06": 0.65, "DD-PBE0": 0.66, "HISS": 0.74}, "barrier's_range_across_methods": {"eV": 0.11, "percent_of_their_mean": 16}, "zero-point_change_eV": -0.01, "rates": {"100 °C": {"prefactor_THz": 13.0, "log10_of_the_rate_per_second": {"r²SCAN": 4.6, "HSE06": 4.3, "DD-PBE0": 4.3, "HISS": 3.1}, "range_in_decades": 1.4, "H's_rate_over_D's": 1.0}, "250 °C": {"prefactor_THz": 15.0, "log10_of_the_rate_per_second": {"r²SCAN": 7.1, "HSE06": 6.9, "DD-PBE0": 6.9, "HISS": 6.0}, "range_in_decades": 1.0, "H's_rate_over_D's": 1.0}, "400 °C": {"prefactor_THz": 16.0, "log10_of_the_rate_per_second": {"r²SCAN": 8.5, "HSE06": 8.3, "DD-PBE0": 8.3, "HISS": 7.7}, "range_in_decades": 0.8, "H's_rate_over_D's": 1.0}}, "notes": ["At the saddle, a run in relaxed HSE06 failed."]}]}], "note_on_the_runs": "A run of rough relaxations has up to four, with the time of all and the steps of the longest.", "run_times": ["rough r²SCAN relaxations of a search, in our DFT code, 10 runs (181 atoms): 191 to 580 s each on 8 vCPUs (AMD EPYC).", "rough r²SCAN bands, with their saddles and descents, in our DFT code, 47 runs (181 atoms): 158 to 3,049 s each on 8 vCPUs (AMD EPYC, Intel Xeon).", "r²SCAN saddle search and single point, in our DFT code, 6 runs (181 atoms): 353 to 876 s each on 8 vCPUs (AMD EPYC, Intel Xeon).", "single points in HSE06, DD-PBE0, HISS, with the search for lower states, in our DFT code (181 atoms): 44 s on one H100.", "HSE06 saddle search and single point, in our DFT code (181 atoms): 48 s on one H100.", "r²SCAN relaxation and single point, in our DFT code, 5 runs (181 atoms): 219 to 343 s each on 8 vCPUs (AMD EPYC).", "single points in HSE06, DD-PBE0, HISS, with the search for lower states, in our DFT code, 9 runs (181 atoms): 39 to 70 s each on one H200.", "HSE06 relaxation and single point, in our DFT code, 5 runs (181 atoms): 21 to 28 s each on one H200.", "the whole cell's rough r²SCAN force constants, by finite differences, in our DFT code, 6 runs (181 atoms): 207 to 223 s each on one H200.", "the whole cell's rough r²SCAN force constants, by finite differences, in our DFT code, 3 runs (181 atoms): 212 to 301 s each on one H100.", "HSE06 saddle search and single point, in our DFT code, 3 runs (181 atoms): 28 to 40 s each on one H200.", "single points in r²SCAN, HSE06, DD-PBE0, HISS, with the search for lower states, in our DFT code, 4 runs (181 atoms): 41 to 62 s each on one H100."]}